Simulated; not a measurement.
{"step": "Ga–O + NH₃ → Ga–NH₂ + H–O, on a path that also includes another move of the atoms", "site": "one of the stack's own Ga–O bonds", "place": "2.2 Å into the amorphous InGa₃Zn₂O₈ from interface 1, amorphous InGa₃Zn₂O₈ under amorphous HfO₂", "stack": "amorphous HfO₂ on amorphous InGa₃Zn₂O₈", "model": "The clean cell has 260 atoms and is 11.0 × 11.0 Å in the plane. It repeats 14 Å of amorphous InGa₃Zn₂O₈ and 12 Å of amorphous HfO₂, with no vacuum. The periodic stack has 14 Å of amorphous InGa₃Zn₂O₈ and 12 Å of amorphous HfO₂, with two abrupt interfaces and no hydrogen. Both glasses were melted and quenched together, with walls to keep their cations from mixing, on the learned potential NEP89, and then annealed on the learned potential PET-MAD, while a restraint kept the layers from polarising along the normal. This one was chosen from 8 that r²SCAN relaxed, by their energies, gaps, built-in fields and odd coordinations. It was quenched as InGaZnO₄, and Ga then replaced half of the In, evenly in depth and on the sites with fewer neighbours. r²SCAN aged it by keeping whichever of 601 local disturbances lowered it, and relaxed its atoms and its period at a fixed area. The glass rearranged on that replacement, with atoms moving by up to 2.3 Å, so a site may have other neighbours than in the InGaZnO₄ stack. It is one model of many possible local structures.", "method": "Plane-wave PAW DFT in our DFT code, with waves that fade out about a cutoff of 510 eV and end at 561, the one k-point (¼, ¼, ¼) and 0.01 eV of Gaussian smearing. A model of springs sketched routes for this step, with its possible partners and the sides from which they meet. A learned potential followed those, and proposed 2 routes. The meta-GGA r²SCAN took a single point at each one's top, and relaxed the ends of each, with all atoms free in a fixed lattice. It ran a climbing-image nudged elastic band of five inner images on 2 of them, and the one with about the lowest top is given, with a preference for the named bonds and for low ends. The screened hybrid HSE06 then relaxed that route's ends and band again. The values in the double range-separated hybrid HISS are single points on HSE06's structures. The values in r²SCAN+rVV10 and the GGA RPBE are single points on r²SCAN's structures. The periodic images of each stage's fitted dipole are removed by this study's own model of layered dielectrics. Every functional's start, top and end were solved with a search for lower electronic states. This is one step at one site of one model, and another mechanism can be lower. The energies have no vibrations, tunnelling or temperature.", "known_errors": "Against 10 measured activation energies of H₂'s reaction with dangling bonds and of the H's loss, with zero-point terms, HSE06 was 0.35 eV off on average (16% of their size). That missed our marks, but beat predicting no change between like cases. The others' mean misses were: HISS 0.36 eV (17%), r²SCAN 0.39 eV (18%). At the Si and Ge of a channel, its barriers counted from H₂ in the gas were on average 0.33 eV too low (21%), and its energies to free an H atom 0.48 eV too high (18%). Some of the measured barriers count from H₂ dissolved in the oxide, which could move that first error by 0.1 eV (6%) either way. Those are all in Si, SiGe, SiC or SiO₂, and no other material's, passivant's or step's energy was checked. In 162 cases drawn at random, a wider search from another seed found a top over 0.1 eV lower in r²SCAN for 11, by up to 1.05 eV (65% of its barrier). In 124 cases, VASP's r²SCAN barrier on the same structures differed by 0.01 eV on average (0.9%).", "notes": ["In HSE06 the program warned that an end may lie above its minimum, which would make the barrier from it too low.", "In HSE06 the end lies under 0.03 eV below the top, and so is hardly a minimum.", "In HSE06 the path from the end has to climb at least 0.52 eV out of a well past the top, which is more than its barrier. So no rate is given that way.", "In HSE06 the path passes a well of at least 0.52 eV, so it is more than one step, and only one of its tops was climbed.", "In r²SCAN the path from the end has to climb at least 0.42 eV out of a well past the top, which is more than its barrier. So no rate is given that way.", "In r²SCAN the path passes a well of at least 0.42 eV, so it is more than one step, and only one of its tops was climbed.", "In r²SCAN another route's end, with the products placed otherwise, lies 0.90 eV under this one's, so the barrier from there is that much higher.", "The two paths differ in whether O114–Hf161 changes, so some of the functionals' spread may come from that.", "In RPBE the top's final energy lies 0.04 eV under an end's, which stands for it."], "conventions": "The reaction energy is the end's less the start's. Each is this route's own local minimum, with the reactants or the products side by side, and their lowest form can lie well under it. Atoms keep their numbers in the clean stack, but for added ones and the site's own H, which follow those, and z runs across the layers. Each near atom is given in one periodic image, so a bond may cross the cell's edge. An IAO charge is an atom's charge in our DFT code's intrinsic atomic orbitals.", "bonds_in_HSE06": {"broken": ["Ga2–O91", "Ga21–O85", "Zn55–O182", "Zn57–O85", "O114–Hf161", "N261–H264"], "formed": ["Ga21–N261", "Zn55–O85", "Zn57–O190", "Zn57–O193", "Zn60–O213", "O67–Hf145", "O85–Hf161", "O136–Hf147", "O227–H264"]}, "reaction_energy_eV": {"HSE06": 1.09, "HISS": 1.2, "r²SCAN": 1.02, "r²SCAN+rVV10": 1.0, "RPBE": 0.91}, "paths": {"HSE06": {"distance_along_it_angstrom": [0.0, 4.71, 8.96, 13.0, 16.55, 20.87, 21.57], "uncorrected_energy_eV": [0.0, 0.66, 0.37, 0.2, 0.13, 1.12, 1.1], "lengths_angstrom": {"Ga2–O91": [2.2, 2.65, 2.75, 2.74, 2.53, 2.62, 2.61], "Ga21–O85": [1.79, 1.9, 1.88, 1.91, 1.93, 2.91, 2.92], "Ga21–O227": [2.05, 1.91, 3.27, 3.85, 3.7, 2.3, 2.29], "Ga21–N261": [3.61, 3.2, 3.41, 1.96, 1.94, 1.91, 1.91], "Zn55–O85": [4.49, 3.56, 2.04, 2.02, 3.08, 2.01, 2.01], "Zn55–O182": [2.13, 2.13, 2.88, 3.04, 2.13, 2.76, 2.75], "Zn57–O85": [1.97, 3.82, 5.0, 4.66, 4.16, 4.87, 4.88], "Zn57–O190": [3.35, 2.05, 2.02, 2.53, 2.49, 2.28, 2.27], "Zn57–O193": [2.51, 2.04, 2.19, 2.13, 2.16, 2.08, 2.08], "Zn60–O213": [3.19, 2.01, 1.93, 2.0, 2.13, 2.18, 2.19], "O67–Hf145": [2.95, 2.6, 2.48, 2.43, 2.45, 2.46, 2.46], "O85–Hf161": [3.33, 2.09, 2.16, 2.06, 2.0, 1.97, 1.97], "O114–Hf161": [2.36, 3.52, 3.58, 4.09, 4.07, 2.91, 2.9], "O136–Hf147": [3.04, 2.45, 2.34, 2.24, 2.5, 2.55, 2.55], "O227–H264": [1.74, 1.75, 1.65, 0.96, 0.96, 0.96, 0.96], "N261–H264": [1.02, 1.02, 1.04, 2.87, 2.78, 2.27, 2.27]}}, "r²SCAN": {"distance_along_it_angstrom": [0.0, 4.63, 8.83, 13.01, 16.22, 20.5, 21.24], "uncorrected_energy_eV": [0.0, 0.62, 0.49, 0.29, 0.2, 1.07, 1.03], "lengths_angstrom": {"Ga2–O91": [2.18, 2.62, 2.72, 2.73, 2.56, 2.6, 2.58], "Ga21–O85": [1.8, 1.9, 1.87, 1.91, 1.93, 2.96, 2.97], "Ga21–O227": [2.04, 1.92, 3.37, 3.89, 3.71, 2.27, 2.26], "Ga21–N261": [3.6, 3.2, 3.39, 1.96, 1.94, 1.91, 1.91], "Zn55–O85": [4.5, 3.53, 2.04, 2.03, 3.04, 2.01, 2.01], "Zn55–O182": [2.13, 2.13, 2.82, 3.01, 2.14, 2.71, 2.71], "Zn57–O85": [1.98, 3.84, 5.01, 4.67, 4.19, 4.89, 4.89], "Zn57–O190": [3.33, 2.07, 2.02, 2.47, 2.47, 2.27, 2.26], "Zn57–O193": [2.46, 2.04, 2.14, 2.16, 2.16, 2.09, 2.09], "Zn60–O213": [3.17, 1.99, 1.94, 2.0, 2.11, 2.16, 2.16], "O67–Hf145": [2.93, 2.58, 2.44, 2.41, 2.44, 2.45, 2.44], "O85–Hf161": [3.35, 2.09, 2.16, 2.05, 2.0, 1.99, 1.99], "O136–Hf147": [3.03, 2.52, 2.36, 2.25, 2.52, 2.62, 2.63], "O227–H264": [1.74, 1.76, 1.64, 0.97, 0.97, 0.97, 0.97], "N261–H264": [1.02, 1.02, 1.05, 2.97, 2.86, 2.31, 2.32]}}}, "hydrogen's_vibrations_in_r²SCAN": {"moving_atoms_with_all_others_held": ["H264"], "harmonic_modes_per_cm": {"start": [1023, 1299, 3247], "top": [675, 922, 3610], "end": [681, 926, 3600]}, "note": "The top's unstable mode needs atoms that are held here, so it isn't among these, and the top's zero-point term keeps a mode too many.", "zero_point_energy_to_add_eV": {"barrier": {"H": -0.022, "D": -0.016}, "reverse_barrier": {"H": 0.0, "D": 0.0}, "reaction_energy": {"H": -0.022, "D": -0.016}}}, "electrons_in_HSE06": {"gap of amorphous InGa₃Zn₂O₈, eV": 2.86, "start": {"iao_charges": {"N261": -0.9, "H262": 0.28, "H263": 0.3, "H264": 0.3, "Ga21": 1.02, "O227": -0.81}, "localised orbitals over the valence edge of amorphous InGa₃Zn₂O₈": [{"eV": 0.64, "spin": "both", "filling": 1.0, "largest_shares": {"O85": 0.46, "N261": 0.1}}]}, "top": {"iao_charges": {"N261": -0.93, "H262": 0.29, "H263": 0.28, "H264": 0.39, "Ga21": 1.0, "O227": -0.71}}, "end": {"iao_charges": {"N261": -0.93, "H262": 0.29, "H263": 0.28, "H264": 0.4, "Ga21": 1.01, "O227": -0.7}}}, "ends_in_HSE06": {"start": [{"atom": "N261", "bonds_angstrom": {"H263": 1.007, "H262": 1.013, "H264": 1.016, "Zn57": 2.03}, "bond_angles_degrees": [100.5, 106.4, 106.6, 110.7, 112.7, 120.0]}, {"atom": "H262", "bonds_angstrom": {"N261": 1.013}}, {"atom": "H263", "bonds_angstrom": {"N261": 1.007}}, {"atom": "H264", "bonds_angstrom": {"N261": 1.016}}, {"atom": "Ga21", "bonds_angstrom": {"O85": 1.792, "O197": 1.9, "O251": 1.925, "O213": 1.959, "O227": 2.05}}, {"atom": "O227", "bonds_angstrom": {"Ga12": 1.81, "Ga21": 2.05, "In26": 2.098}, "bond_angles_degrees": [98.2, 118.3, 137.9]}], "end": [{"atom": "N261", "bonds_angstrom": {"H263": 1.011, "H262": 1.015, "Ga21": 1.911, "Zn57": 2.187}, "bond_angles_degrees": [86.4, 98.9, 106.6, 108.4, 118.5, 132.0]}, {"atom": "H262", "bonds_angstrom": {"N261": 1.015}}, {"atom": "H263", "bonds_angstrom": {"N261": 1.011}}, {"atom": "H264", "bonds_angstrom": {"O227": 0.963}}, {"atom": "Ga21", "bonds_angstrom": {"O213": 1.849, "O197": 1.897, "N261": 1.911, "O251": 1.92, "O227": 2.285}}, {"atom": "O227", "bonds_angstrom": {"H264": 0.963, "Ga12": 1.892, "In26": 2.259, "Ga21": 2.285}, "bond_angles_degrees": [90.6, 100.8, 103.1, 107.4, 117.5, 133.1]}]}, "near_atoms_in_HSE06_angstrom": {"start": {"H264": [-0.36, -0.06, 0.47], "O227": [0.1, 0.66, -1.05], "H262": [0.34, -1.32, 1.31], "N261": [-0.15, -0.44, 1.39], "Ga12": [1.48, -0.44, -1.47], "O191": [-2.78, 0.23, -0.18], "In26": [-1.75, 0.34, -1.99], "Ga21": [-0.18, 2.62, -0.53], "O196": [0.68, -2.09, -1.66], "O113": [1.78, -2.32, 1.81], "Zn51": [-0.84, -2.91, -0.49], "O237": [2.57, 1.09, 1.34], "H263": [-0.97, -0.61, 1.94], "O257": [-2.04, -2.63, 0.94], "O251": [-1.7, 2.53, -1.7], "Ga11": [-3.26, -1.37, 0.43], "Zn57": [0.78, 1.17, 2.22], "Zn41": [-2.41, 1.8, 1.01], "O197": [0.85, 3.09, -2.05], "O112": [2.12, 0.59, -2.93], "Hf144": [3.16, -0.81, 1.79], "O117": [-0.96, -1.63, 3.63], "O193": [2.02, -0.54, 3.57], "Hf178": [0.98, -2.34, 3.74], "O114": [0.44, -4.21, 0.34], "O73": [0.02, 1.48, 3.99], "O213": [-0.48, 4.49, 0.0], "O84": [-3.08, 1.51, 2.81], "Ga29": [-0.65, 3.12, -3.34], "O130": [-3.75, -1.11, 2.23], "O85": [-0.54, 2.19, 1.18], "Zn60": [2.38, 4.05, 1.34], "O72": [0.87, 4.32, 2.54], "O91": [4.3, -2.52, 1.18], "Ga2": [4.77, -1.48, -0.7], "Hf146": [-1.81, 2.31, 4.26], "Hf161": [-0.62, 5.43, 1.95], "O190": [2.99, 1.64, 4.7], "O229": [-1.82, 4.07, 3.14], "O182": [5.09, 2.26, 1.92], "Zn55": [-4.67, 3.93, 1.46], "Hf147": [4.74, -4.23, 1.99], "O136": [-4.93, 4.38, 3.32], "Hf145": [1.67, -2.07, 11.7], "O67": [0.38, 0.4, 12.67]}, "top, those over 0.1 Å from the start": {"H264": [0.0, 0.0, 0.0], "O227": [0.23, 0.38, -0.85], "H262": [-0.66, 1.02, 1.48], "N261": [-0.08, 1.84, 1.33], "Ga12": [1.68, -0.6, -1.57], "O191": [-2.45, 0.3, -0.04], "Ga21": [-0.08, 2.62, -0.41], "O196": [0.78, -2.16, -1.78], "O113": [1.57, -1.95, 1.55], "Zn51": [-0.63, -2.9, -0.39], "O237": [2.78, 1.1, 1.25], "H263": [-0.41, 2.54, 1.98], "O257": [-1.92, -2.59, 0.95], "O251": [-1.67, 2.54, -1.48], "Ga11": [-3.13, -1.29, 0.48], "Zn57": [1.51, 1.42, 2.75], "Zn41": [-2.76, 2.06, 0.87], "O197": [0.87, 2.84, -2.04], "Hf144": [3.25, -0.8, 1.71], "O117": [-1.02, -1.48, 3.49], "O193": [2.06, -0.44, 3.48], "Hf178": [0.85, -2.2, 3.5], "O114": [0.67, -4.16, 0.25], "O73": [-0.02, 1.54, 4.06], "O213": [0.29, 4.36, 0.11], "Ga29": [-0.62, 3.04, -3.27], "O85": [-2.2, 4.04, 0.99], "Zn60": [2.16, 4.16, 1.21], "O72": [0.69, 4.29, 2.68], "O91": [4.21, -2.67, 1.36], "Ga2": [4.93, -1.41, -0.82], "Hf146": [-1.89, 2.27, 4.37], "Hf161": [-0.95, 5.18, 2.0], "O190": [2.87, 1.73, 4.56], "O229": [-1.81, 4.09, 3.51], "O182": [5.13, 2.21, 2.03], "Zn55": [-4.18, 4.25, 1.24], "Hf147": [4.83, -4.4, 2.11], "O136": [-4.99, 4.57, 3.11], "Hf145": [1.59, -1.99, 11.81], "O67": [0.5, 0.08, 12.58]}, "end, those over 0.1 Å from the start": {"H264": [0.01, 0.01, -0.01], "O227": [0.24, 0.39, -0.86], "H262": [-0.65, 1.02, 1.49], "N261": [-0.08, 1.85, 1.33], "Ga12": [1.68, -0.6, -1.57], "O191": [-2.45, 0.3, -0.04], "Ga21": [-0.07, 2.62, -0.42], "O196": [0.76, -2.14, -1.78], "O113": [1.57, -1.94, 1.55], "Zn51": [-0.63, -2.9, -0.4], "O237": [2.78, 1.11, 1.26], "H263": [-0.4, 2.55, 1.98], "O257": [-1.91, -2.58, 0.95], "O251": [-1.64, 2.52, -1.51], "Ga11": [-3.13, -1.3, 0.48], "Zn57": [1.52, 1.44, 2.76], "Zn41": [-2.74, 2.06, 0.88], "O197": [0.9, 2.81, -2.04], "O112": [2.16, 0.5, -2.96], "Hf144": [3.25, -0.79, 1.72], "O117": [-1.02, -1.47, 3.49], "O193": [2.07, -0.44, 3.48], "Hf178": [0.86, -2.19, 3.5], "O114": [0.67, -4.16, 0.25], "O73": [-0.01, 1.55, 4.06], "O213": [0.3, 4.36, 0.09], "Ga29": [-0.58, 3.03, -3.28], "O85": [-2.19, 4.05, 0.98], "Zn60": [2.17, 4.17, 1.21], "O72": [0.69, 4.3, 2.67], "O91": [4.21, -2.65, 1.36], "Ga2": [4.93, -1.4, -0.81], "Hf146": [-1.88, 2.27, 4.37], "Hf161": [-0.94, 5.19, 2.0], "O190": [2.87, 1.73, 4.56], "O229": [-1.81, 4.09, 3.5], "O182": [5.14, 2.22, 2.03], "Zn55": [-4.17, 4.25, 1.23], "Hf147": [4.84, -4.39, 2.11], "O136": [-4.98, 4.58, 3.1], "Hf145": [1.59, -1.99, 11.81], "O67": [0.5, 0.07, 12.58]}}, "other_routes_in_r²SCAN": ["Its top lies 0.40 eV over the given one's."], "run_times": ["r²SCAN relaxation in our DFT code (260 atoms): 227 s on 16 vCPUs (AMD EPYC).", "r²SCAN single point with a search for lower states in our DFT code, 4 runs (260 to 264 atoms): 201 to 379 s each on 32 vCPUs (AMD EPYC, Intel Xeon).", "sketches of the reaction's routes from a model of springs: 5 s on 2 vCPUs (Intel Xeon).", "searches for saddles and their ends with a learned potential, and not DFT (264 atoms): 65 s on one shared H100.", "r²SCAN single point in our DFT code, 2 runs (264 atoms): 81 to 103 s each on 16 vCPUs (AMD EPYC, Intel Xeon).", "r²SCAN relaxation of a reaction's end in our DFT code, 4 runs (264 atoms): 244 to 607 s each on 16 vCPUs (AMD EPYC, Intel Xeon).", "r²SCAN elastic band in our DFT code, 2 runs (264 atoms): 815 to 2,971 s each on 32 vCPUs (AMD EPYC).", "HSE06 relaxation in our DFT code (260 atoms): 405 s on 32 vCPUs (AMD EPYC).", "HSE06 single point with a search for lower states in our DFT code (260 atoms): 1,134 s on 32 vCPUs (AMD EPYC).", "HSE06 relaxation of a reaction's end in our DFT code, 2 runs (264 atoms): 23 to 34 s each on one H200.", "HSE06 elastic band in our DFT code (264 atoms): 342 s on one H200.", "HSE06 single point with a search for lower states in our DFT code, 3 runs (264 atoms): 59 to 65 s each on one H200.", "HISS single point with a search for lower states in our DFT code, 3 runs (264 atoms): 77 to 94 s each on one H200.", "HISS single point with a search for lower states in our DFT code (260 atoms): 1,857 s on 32 vCPUs (Intel Xeon).", "RPBE single point with a search for lower states in our DFT code, 4 runs (260 to 264 atoms): 121 to 242 s each on 32 vCPUs (AMD EPYC, Intel Xeon).", "r²SCAN+rVV10 single point with a search for lower states in our DFT code, 4 runs (260 to 264 atoms): 107 to 167 s each on 32 vCPUs (AMD EPYC).", "r²SCAN displacements of hydrogen in our DFT code, 3 runs (264 atoms): 303 to 492 s each on 16 vCPUs (AMD EPYC, Intel Xeon)."]}